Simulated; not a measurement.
{"formula": "CaLa2GeO6", "space_group": "R-3", "property": "elastic stiffness", "method": {"name": "r²SCAN, from the stresses under strains of about 1% with the atoms relaxed, at 0 K", "program": "dft", "known_error": "In our tests of r²SCAN on semiconductors and insulators without moments, the bulk modulus was typically 6% from the measured one (167 crystals), and the shear modulus 4%, mostly too high (57)."}, "notes": ["The constants are the independent ones, in Voigt's notation, with x along a and y in the plane of a and b.", "The first three moduli are a polycrystal's, as Hill's means of Reuss's and Voigt's bounds, and they give the sound speeds and the Debye temperature. The hydrostatic bulk modulus is a single crystal's, in the limit of zero pressure. The minimum conductivity is Cahill's estimate of what vibrations alone would carry in the same solid fully disordered, at high temperature, and isn't the crystal's.", "An elastically stable crystal can still have unstable vibrations.", "The remaining notes are on the crystal's structure and ground state.", "The gap in r²SCAN is typically 20 to 30% too narrow, by our tests."], "structure": {"cell": {"a": 5.782, "c": 13.588}, "sites": [["Ca", "3a", 0, 0, 0], ["La", "6c", 0, 0, 0.2573], ["Ge", "3b", 0, 0, 0.5], ["O", "18f", 0.039, 0.4316, 0.2473]], "relaxed_in": "r²SCAN", "starting_structure": "a calculated one from the Alexandria database"}, "values": {"bulk_modulus_GPa": 142, "shear_modulus_GPa": 55.7, "young_modulus_GPa": 148, "poisson_ratio": 0.33, "elastically_stable": true, "elastic_constants_GPa": {"C11": 244, "C12": 100, "C13": 87.1, "C33": 240, "C44": 47.3, "C14": -20.3, "C15": -19.7}, "density_g_per_cm3": 6.16, "hydrostatic_bulk_modulus_GPa": 142, "bulk_modulus_bounds_GPa": [142, 142], "shear_modulus_bounds_GPa": [48.0, 63.5], "universal_anisotropy_index": 1.6, "bulk_over_shear_modulus": 2.54, "young_moduli_along_x_y_z_GPa": [158, 158, 196], "linear_compressibilities_along_x_y_z_per_TPa": [2.26, 2.26, 2.52], "longitudinal_sound_speed_km_per_s": 5.92, "transverse_sound_speed_km_per_s": 3.01, "mean_sound_speed_km_per_s": 3.37, "debye_temperature_K": 426, "minimum_lattice_thermal_conductivity_W_per_m_K": 1.2}, "ground_state": {"method": "r²SCAN", "program": "dft", "energy_above_hull_meV_per_atom": 58, "magnetic_order": "none"}, "run_times": {"this_property": ["r²SCAN relaxation in a fixed cell for the elastic constants, 4 runs (10 atoms, 5×5×5 k-mesh): from 13 s (4 steps) to 14 s (5 steps) on 16 vCPUs (Intel Xeon), summing to 54 s.", "r²SCAN relaxation in a fixed cell for the elastic constants (10 atoms, 5×5×5 k-mesh, 2 steps): 29 s on 4 vCPUs (Intel Xeon).", "Together these used 16 vCPU-minutes."]}}